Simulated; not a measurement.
{"formula": "Ba2In2Sn5", "space_group": "P4/mmm", "property": "optical response and colour of a metal", "method": {"name": "r²SCAN", "program": "dft", "known_error": "In our tests on 21 metals, its reflectance near 633 nm missed the measured one by 4 percentage points in the median, but by 19 to 28 in copper, TiN and AuAl₂, and in an earlier test by 38 in VN."}, "notes": ["The spectrum is that of independent particles, without local fields or spin–orbit coupling. The free electrons' damping isn't calculated, but taken as 0.1 eV. The transitions between bands are smeared by 0.1 eV, and their lifetimes, which would smooth peaks and dips, are left out.", "A reflectance is a flat surface's at normal incidence, and the colour is that of its mirror reflection in daylight. They and ε are means over polarisations. The film is free-standing and has that mean ε, and the sunlight is AM1.5G. The sphere is far smaller than the wavelength, and a value for a range is a mean over photon energy.", "The lowest plasmon is taken as the first energy at which ε₁ rises through zero with an ε₂ under 2, or under 5 if that zero is sharp. The strongest peak of energy loss can lie far higher. Over 8 eV ε₁ often grazes zero, so the plasmon can be many eV wide, and another zero could have counted. Its energy hasn't been tested against measurement.", "The remaining notes are on the crystal's structure and ground state.", "r²SCAN puts grey tin, the reference for Sn, about 0.1 eV per atom too far below white tin, the metal (against the real difference in Mehl et al., arXiv:2010.07168). So a metal's formation energy can be about 0.1 eV too high for each Sn atom, as our fit to measured intermetallics also finds, with a wide scatter. That changes its energy above the hull only where elemental Sn is a competing phase."], "structure": {"cell": {"a": 5.016, "c": 11.138}, "sites": [["Ba", "1a", 0, 0, 0], ["Ba", "1b", 0, 0, 0.5], ["In", "2h", 0.5, 0.5, 0.3733], ["Sn", "1c", 0.5, 0.5, 0], ["Sn", "4i", 0, 0.5, 0.2256]], "relaxed_in": "r²SCAN", "starting_structure": "a calculated one from the Alexandria database"}, "values": {"unscreened_plasma_energy_of_free_electrons_eV": 5.21, "least_unscreened_plasma_energy_over_polarisations_eV": 4.04, "polarisation_of_plasmon_and_onset": "across c", "lowest_plasmon_eV": 11.33, "interband_onset_eV": null, "reflectance_percent": {"450 nm": 64, "550 nm": 66, "633 nm": 72, "650 nm": 73}, "permittivity_at_633_nm": {"ε1": -15, "ε2": 19}, "interband_ε2": {"0.5 eV": 62, "0.75 eV": 66, "1 eV": 48, "1.25 eV": 40, "1.5 eV": 31, "2 eV": 17, "3 eV": 12, "5 eV": 4.3}, "plasmonic_quality_−ε1/ε2_at_633_nm": 0.82, "colour_CIELAB": {"L*": 86, "a*": 3, "b*": 3, "C*": 4}, "sunlight_absorbed_by_an_opaque_piece_percent": 29, "daylight_through_a_10_nm_film_percent": 24, "width_of_hyperbolic_range_eV": 0.0, "absorption_of_a_small_sphere_in_water_um2_per_um3": {"400 to 700 nm": 15, "700 to 1350 nm": 3.2}, "mean_interband_ε2_from_800_to_2500_nm": 49}, "ground_state": {"method": "r²SCAN", "program": "dft", "energy_above_hull_meV_per_atom": 114, "magnetic_order": "none"}, "notes_on_the_results": {"notes": ["The free electrons' plasma energy is 5.21 eV (5.7 across c and 4.0 along c). The plasmon is given for light polarised across c, where the crystal conducts best. With the transitions between bands, the lowest plasmon lies at 11.33 eV, where that polarisation's ε₁ rises through zero and ε₂, with the free electrons' part, is 0.37.", "For light polarised across c, the ε₂ of the transitions between bands is already over 1 at 0.3 eV, the lowest energy that is looked at, so no onset is given. A clear window, in which it stays under 1 just above the plasmon, is looked for only where the plasmon lies under 5 eV.", "At 633 nm, depending on the polarisation, it reflects 75% across c and 67% along c, a contrast of 8 points.", "The absorption of a small sphere of it in water has no strong, clear peak between 0.5 and 5 eV, but rises to 128 μm² per μm³ by 5 eV. The sphere's plasmon needs ε₁ near −3.5 and a small ε₂.", "From 0.58 eV to 0.73 eV, ε₁ is negative for one polarisation and positive for another, and that is the widest of several such stretches. But to count as hyperbolic it has to be larger in size than ε₂ in both, and no such range is 0.05 eV wide. Within that stretch it comes nearest at 0.64 eV, where ε is −53 + 80i across c and 5.2 + 62i along c."]}, "run_times": {"this_property": ["r²SCAN single point with independent-particle optics (9 atoms, 216 k-points, 145 bands, k·p interpolation between the k-points): 86 s on 4 vCPUs (AMD EPYC)."]}}